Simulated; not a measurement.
{"formula": "Ag2BiAlSe4", "space_group": "Pmn2_1", "property": "Bader charges", "method": {"name": "r²SCAN+rVV10, with Bader's analysis of the density", "program": "our DFT code", "known_error": "In our tests on over 100 crystals, our DFT code's and VASP's mean charges of an element differed by 0.01 e in the median, and by about 0.3 e at most, in perchlorates, where our DFT code's match a calculation with all the electrons."}, "notes": ["Sites are numbered by element in the order of the structure's list, and are given only where an element's atoms differ by 0.05 e or more.", "A Bader charge is not an oxidation state: in a salt it's usually smaller, and in an alloy it also counts how the atoms share the space.", "Our own script averages the atoms' charges, and gives any maximum of the density on a bond between two like atoms of a non-metal or metalloid to those atoms.", "The values leave out spin–orbit coupling.", "The remaining notes are on the crystal's structure and ground state.", "r²SCAN+rVV10 puts Cu's and Ag's filled d levels too high, so such a compound's gap is typically 0.6 to 1.1 eV too narrow, and can close.", "With spin–orbit coupling a gap in r²SCAN+rVV10 is usually too narrow, so it needn't be nearer the real one than the gap without."], "values": {"mean_charges_e": {"Ag": 0.33, "Bi": 1.13, "Al": 2.22, "Se": -1.0}, "charges_of_unlike_sites_e": {"Se1": -0.97, "Se2": -0.93, "Se3": -1.05}, "mean_basin_volumes_Å3": {"Ag": 23.3, "Bi": 28.5, "Al": 6.3, "Se": 33.3}}, "structure": {"cell": {"a": 9.339, "b": 6.936, "c": 6.619}, "sites": [["Ag", "4b", 0.2531, 0.1942, 0], ["Bi", "2a", 0, 0.2884, 0.4746], ["Al", "2a", 0, 0.6617, 0.9967], ["Se", "2a", 0, 0.3329, 0.8878], ["Se", "2a", 0, 0.6659, 0.3635], ["Se", "4b", 0.2088, 0.8247, 0.8923]], "relaxed_in": "r²SCAN+rVV10", "starting_structure": "a calculated one from the Alexandria database"}, "ground_state": {"method": "r²SCAN+rVV10", "program": "our DFT code", "energy_above_hull_meV_per_atom": 83, "magnetic_order": "none"}, "run_times": {"this_property": ["Our DFT code, r²SCAN+rVV10 single point with Bader charges (16 atoms, 96 k-points): 25 s on 16 vCPUs (AMD EPYC)."]}}